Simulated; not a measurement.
{"formula": "CuAlOSe", "space_group": "P4/nmm", "property": "Seebeck coefficient against doping and temperature", "of": {"carriers": "electrons"}, "method": {"name": "Boltzmann equation at a constant relaxation time, on HSE06's bands with spin–orbit coupling, as our own script fitted them to its levels and r²SCAN's", "program": "The DFT code and BoltzTraP2 26.3.1", "known_error": "In our tests on five undoped semimetals at 300 K, it had the wrong sign in two, and missed the measured coefficients by 8 to 79 μV/K, while it gave another, Fe₂VAl, a false gap of about 1 eV. In later tests with the DFT code on ScAs and WSi₂, whose bands overlap by over 1 eV, it had the right signs, and missed their small coefficients by up to 7 μV/K. Our only test on a doped crystal whose bands overlap by over 0.1 eV in r²SCAN was Cu₃SbSe₄, which is really a semiconductor, and there it missed measured coefficients by up to 370 μV/K. Our checks add no k-points between the lines that a note describes, so a value can occasionally be off by several times what they show, above all where many bands cross near an edge, as in a supercell."}, "notes": ["Each mass is that of one parabolic band with as many electrons and the same conductivity or Seebeck coefficient. Those are of the electrons alone, and count the undoped crystal's own among them.", "The values without an axis are for grains of all orientations side by side.", "While one sign of carrier conducts, the coefficient depends on how the relaxation time changes with energy, and not on its length. The second set of values has scattering in proportion to the density of states, which in doped crystals missed measurements by more, nearly always falling short, and sometimes had the wrong sign. Among undoped semimetals it had the measured sign in CoSi, NbP, NbAs, TaAs and ScAs, but on r²SCAN's bands not in Fe₂VAl.", "Doping only moves the Fermi level in the static crystal's bands, which is crude at 10²¹ per cm³. Phonon drag and polarons are left out, and whether the crystal can be so doped or so heated isn't calculated.", "The remaining notes are on the crystal's structure and ground state.", "r²SCAN puts Cu's and Ag's filled d levels too high, so such a compound's gap is typically 0.6 to 1.1 eV too narrow, and can close."], "caution": "Some of these results are doubtful; see the notes after them.", "structure": {"origin_choice": 2, "cell": {"a": 3.521, "c": 8.746}, "sites": [["Cu", "2a", 0.75, 0.25, 0], ["Al", "2c", 0.25, 0.25, 0.4087], ["O", "2b", 0.75, 0.25, 0.5], ["Se", "2c", 0.25, 0.25, 0.7985]], "relaxed_in": "r²SCAN", "starting_structure": "a calculated one from the Open Quantum Materials Database"}, "values": {"net_doping_per_cm3": [1e+18, 1e+19, 1e+20, 1e+21], "seebeck_coefficient_microvolt_per_K": {"300 K": [56, 55, 45, -28], "600 K": [66, 64, 53, -47], "900 K": [64, 63, 53, -45]}, "seebeck_coefficient_with_scattering_by_density_of_states_microvolt_per_K": {"300 K": [-44, -45, -54, -3], "600 K": [-37, -37, -40, -25], "900 K": [-27, -27, -30, -43]}, "seebeck_coefficient_by_axis_microvolt_per_K": {"a": {"300 K": [67, 66, 56, -34], "600 K": [77, 76, 64, -54], "900 K": [72, 71, 61, -51]}, "c": {"300 K": [-12, -12, -13, 17], "600 K": [-20, -20, -20, 17], "900 K": [-15, -15, -14, 15]}}, "conductivity_over_relaxation_time_1e18_per_ohm_m_s": {"300 K": [31, 31, 28, 48], "600 K": [38, 38, 36, 48], "900 K": [48, 48, 47, 52]}, "conductivity_over_relaxation_time_by_axis_1e18_per_ohm_m_s": {"a": {"300 K": [40, 39, 36, 63], "600 K": [51, 50, 47, 64], "900 K": [65, 65, 63, 71]}, "c": {"300 K": [13, 13, 13, 17], "600 K": [14, 14, 14, 16], "900 K": [14, 14, 14, 15]}}, "undoped_seebeck_coefficient_microvolt_per_K": {"300 K": 56, "600 K": 66, "900 K": 64}, "undoped_seebeck_coefficient_with_scattering_by_density_of_states_microvolt_per_K": {"300 K": -44, "600 K": -37, "900 K": -27}, "undoped_seebeck_coefficient_by_axis_microvolt_per_K": {"a": {"300 K": 67, "600 K": 77, "900 K": 72}, "c": {"300 K": -12, "600 K": -20, "900 K": -15}}, "undoped_conductivity_over_relaxation_time_1e18_per_ohm_m_s": {"300 K": 31, "600 K": 38, "900 K": 48}, "undoped_conductivity_over_relaxation_time_by_axis_1e18_per_ohm_m_s": {"a": {"300 K": 40, "600 K": 51, "900 K": 65}, "c": {"300 K": 13, "600 K": 14, "900 K": 14}}, "undoped_carriers_of_each_sign_per_cm3": {"300 K": 2.6e+20, "600 K": 3.4e+20, "900 K": 4.5e+20}, "fermi_level_above_the_conduction_band_bottom_eV": {"300 K": [0.21, 0.21, 0.23, 0.44], "600 K": [0.24, 0.24, 0.25, 0.43], "900 K": [0.26, 0.26, 0.27, 0.43]}, "conductivity_mass_in_electron_masses": {"300 K": [0.47, 0.47, 0.48, 0.59], "600 K": [0.5, 0.5, 0.5, 0.6], "900 K": [0.54, 0.54, 0.54, 0.61]}, "seebeck_mass_in_electron_masses": {"300 K": [0.68, 0.68, 0.69, 0.94], "600 K": [0.74, 0.74, 0.75, 0.92], "900 K": [0.8, 0.8, 0.81, 0.9]}, "highest_power_factor_over_relaxation_time_1e10_W_per_m_K2_s": {"300 K": 3.8, "600 K": 10, "900 K": 10}, "doping_at_that_power_factor_per_cm3": {"300 K": 1e+21, "600 K": 1e+21, "900 K": 1e+21}, "seebeck_coefficient_at_that_power_factor_microvolt_per_K": {"300 K": -28, "600 K": -47, "900 K": -45}, "overlap_of_these_bands_eV": 0.26}, "ground_state": {"method": "r²SCAN", "program": "dft", "energy_above_hull_meV_per_atom": 447, "magnetic_order": "none"}, "notes_on_the_results": {"notes": ["The bands are r²SCAN's, corrected by a fit to HSE06's own levels at 55 k-points. Near the edges the fit misses a point that is left out of it by about 5 meV, on average.", "The bands have an overlap of 0.26 eV, against an overlap of 0.45 eV in r²SCAN with spin–orbit coupling. A narrow gap or an overlap can change much with the method, and these results with it. HSE06 was made self-consistent on a thin k-mesh, which can widen a narrow gap by about 0.05 eV.", "Within 0.3 eV of their bottom, the conduction bands have minima at A (one valley, shared by 2 bands) and at Γ (one valley, 0.28 eV higher). Valleys with a barrier of under 15 meV between them count as one. Where two bands cross, the interpolation can make the crossing look like a valley.", "The sums count the calculated bands' states within 1.2 eV of the band edges, with BoltzTraP2's limit on the Fermi function's argument (fd._FD_XMAX) set to 60. For the second set, our script finds the mean squared velocity at each energy in bins of 0.005 meV, on up to eight randomly shifted k-meshes.", "BoltzTraP2 interpolated the bands from 1,159 k-points that symmetry leaves distinct, and misses further points near the edges by about 5 meV. The crystal's lattice planes lie up to 8.7 Å apart, so each k-point near a band edge was put on a line of 12 across the zone, at right angles to those planes. As a check, the sums were repeated with lines of half as many, and with a Fourier series that is smoother from one line to the next, and on a coarser mesh of the interpolated bands, each time with other random shifts. That changes the given tables of Seebeck coefficients and conductivities by 2% or less, with a coefficient's size taken as at least 86 μV/K and at most 500.", "If the real crystal has a gap, even HSE06 may leave it too narrow or closed, since the structure was relaxed without one, which can move the bonds that set it.", "The undoped crystal's own electrons and holes change the coefficient by 10 μV/K or more up to 10²⁰ per cm³ at 300 K, up to 10²⁰ at 600 K and up to 10²¹ at 900 K, and the second set's often at heavier doping and lower temperature too. Those values, of which some even have their sign reversed, hang on the overlap, and on giving electrons and holes the same relaxation time.", "The undoped values hang on the overlap, and the coefficient above all on the assumption that electrons and holes have the same relaxation time. At 300, 600 and 900 K the two sets disagree even in its sign, so the bands alone don't settle it.", "The highest power factor is sought among the dopings of 10¹⁷ to 10²¹ per cm³ that give the coefficient the carriers' own sign, and leave the Fermi level within 0.5 eV of the overlap. At 300, 600 and 900 K it is still rising at one of those limits. At 300, 600 and 900 K its coefficient is under 100 μV/K in size, so the carriers' own conduction of heat would leave a poor thermoelectric."]}, "run_times": {"this_property": ["r²SCAN+SOC single point with band energies, 11 runs (8 atoms, 486 k-points): from 9 s (bands at 23 k-points) to 26 s (bands at 126 k-points) on 16 vCPUs (AMD EPYC), summing to 3.0 min.", "Gaussian-process model of a hybrid's correction to the bands, 3 runs: 1 to 2 s each on 4 vCPUs (AMD EPYC), summing to 5 s.", "HSE06+SOC single point with band energies, 2 runs (8 atoms, 36 k-points, light settings): 34 s (bands at 20 k-points) and 44 s (bands at 25 k-points) on 16 vCPUs (AMD EPYC).", "r²SCAN+SOC single point with band energies, 3 runs (8 atoms, 486 k-points, bands at 159 k-points): 20 to 21 s each on 16 vCPUs (Intel Xeon), summing to 61 s.", "BoltzTraP2, band interpolation and Boltzmann transport, 4 runs (8 atoms, 4 bands): from 38 s to 72 s (both of those: 1,159 irreducible k-points) on 4 vCPUs (Intel Xeon), summing to 3.5 min.", "BoltzTraP2, band interpolation and search for valleys (8 atoms, 4 bands, 688 irreducible k-points): 27 s on 4 vCPUs (Intel Xeon).", "Together these used 1.7 vCPU-hours."]}}